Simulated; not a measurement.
{"formula": "Rb3Tb2TmTe6", "space_group": "C2/m", "property": "band gap", "method": {"name": "HSE06, without phonons or spin–orbit coupling", "program": "our DFT code", "known_error": "In our tests on six semiconductors with 4f electrons in the core, HSE06's gap was narrower than the measured one, mostly an edge of absorption, by 0.35 eV on average and by up to 0.6."}, "notes": ["Spin–orbit coupling, which is left out, may narrow this gap.", "In our tests on 257 tellurides, it took 0.2 eV off the gap in the median, and up to 0.6.", "HSE06's band edges were sought on its k-mesh, at points where the ground state's bands lie at or near their edges, and where its own levels pointed to a narrower gap. So a place that symmetry doesn't fix is usually taken from those bands, and is only rough.", "Real 4f levels can lie within the gap, and absorb light below it.", "The gap with spin–orbit coupling isn't calculated, since our PAW files with 4f electrons in the core are only scalar-relativistic.", "Coordinates of k are in the reciprocal axes of the conventional cell.", "The remaining notes are on the crystal's structure and ground state.", "Tb and Tm are calculated as trivalent, with their 4f electrons held in the core, so those moments and levels are left out. Their PAW files are pslibrary's, regenerated with an added f projector that was set by agreement with VASP.", "Tm's empty 4f level may really lie below the conduction band, and narrow the gap."], "structure": {"cell": {"a": 7.745, "b": 13.416, "c": 8.819, "beta": 107.02}, "sites": [["Rb", "2a", 0, 0, 0], ["Rb", "4g", 0, 0.3319, 0], ["Tb", "4h", 0, 0.1665, 0.5], ["Tm", "2d", 0, 0.5, 0.5], ["Te", "4i", 0.238, 0, 0.7018], ["Te", "8j", 0.2317, 0.3353, 0.7011]], "relaxed_in": "r²SCAN+rVV10", "starting_structure": "a calculated one from the Alexandria database"}, "values": {"band_gap_eV": 1.95, "gap_type": "indirect", "valence_top_at": "Γ", "conduction_bottom_at": "zone-boundary point k = (0, 1, 0)", "least_direct_gap_eV": 2.62, "least_direct_gap_at": "near k = (0, 0.85, 0)", "band_gap_with_spin_orbit_eV": null}, "ground_state": {"method": "r²SCAN+rVV10", "program": "our DFT code", "energy_above_hull_meV_per_atom": 0, "band_gap_eV": 1.58, "magnetic_order_without_4f_moments": "none"}, "run_times": {"this_property": ["Our DFT code, HSE06 single point with band energies (12 atoms, 3×3×3 k-mesh, bands at 7 k-points): 5.1 min on 16 vCPUs (Intel Xeon)."]}}